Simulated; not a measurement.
{"formula": "Ca2Fe2O5", "space_group": "Pnma", "property": "the elastic constants, and the bulk, shear and Young's moduli, in a hybrid", "method": {"name": "small strains in a hybrid, starting from the crystal as relaxed in PBE0", "program": "dft", "run_in": "PBE0", "as_run": ["The DFT code strained the relaxed crystal in PBE0. Its stresses aren't corrected for its coarse k-mesh, since r²SCAN may not hold this insulator's state."], "in_general": "The crystal is strained slightly along each independent direction, in the hybrid that relaxed it and its own magnetic order. Each cell's atoms are relaxed on a coarse k-mesh, and r²SCAN's change of stress on a fine one corrects for that, except in a magnetic or correlated insulator, or where a strain nearly closes r²SCAN's gap. The moduli are Hill's means at 0 K. The DFT code relaxes the crystal and each strained cell's atoms, and gives the stresses. Our own scripts combine them and fit the constants."}, "notes": ["The DFT code strained the relaxed crystal in PBE0. Its stresses aren't corrected for its coarse k-mesh, since r²SCAN may not hold this insulator's state."], "structure": {"cell": {"a": 5.44, "b": 14.681, "c": 5.586}, "sites": [["Ca", "8d", 0.0266, 0.1083, 0.4776], ["Fe", "4a", 0, 0, 0], ["Fe", "4c", 0.0533, 0.25, 0.935], ["O", "4c", 0.3987, 0.25, 0.8718], ["O", "8d", 0.0286, 0.6409, 0.9245], ["O", "8d", 0.2299, 0.5171, 0.27]], "relaxed_in": "PBE0", "starting_structure": "a measured one from the Crystallography Open Database"}, "values": {"bulk_modulus_in_GPa": 138, "shear_modulus_in_GPa": 62, "Young's_modulus_in_GPa": 162}, "notes_on_the_results": {"notes": ["Elastic constants in GPa (atoms relaxed under strains of about 1%, x along a and y in the plane of a and b): C₁₁ = 217, C₁₂ = 94.1, C₁₃ = 93.1, C₂₂ = 207, C₂₃ = 107, C₃₃ = 230, C₄₄ = 71.8, C₅₅ = 53.3, C₆₆ = 68.4.", "A polycrystal, by Hill's mean: bulk modulus 138 GPa, shear modulus 62.2 GPa, Young's modulus 162 GPa, Poisson's ratio 0.30."]}, "run_times": {"this_calculation": ["PBE0 relaxation in a fixed cell for the elastic constants, 7 runs (36 atoms, 12 k-points, spin-polarised): from 17 min (5 steps) to 26 min (6 steps) on 16 vCPUs, summing to 2.6 h."]}}